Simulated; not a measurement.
{"formula": "SnSe", "space_group": "R3m", "property": "Mössbauer parameters", "of": {"nucleus": "119Sn"}, "method": {"name": "r²SCAN+rVV10", "program": "dft", "known_error": "In our tests its isomer shifts missed 27 measured ones by 0.12 mm/s on average, and its splittings were typically a quarter off, and too large for tin(II)."}, "notes": ["The parameters are for atoms at rest. Velocities are for the γ ray of 23.87 keV. The splitting has the sign of eQVzz, for the excited level's tabulated quadrupole moment Q of −132 mb (Stone, IAEA, INDC(NDS)-0833, 2021).", "The isomer shift is against CaSnO₃ or SnO₂, from the density at the nucleus by a straight line that is fitted to the measured shifts of 27 sites. How well it ranks similar crystals hasn't been tested.", "Spin–orbit coupling is left out, which can move the gradients at and beside Sn. In our tests it moved some heavy elements' by next to nothing, and Bi's in Bi₂Se₃ by over half.", "The remaining notes are on the crystal's structure and ground state.", "With spin–orbit coupling a gap in r²SCAN+rVV10 is usually too narrow, so it needn't be nearer the real one than the gap without."], "caution": "The crystal's structure or ground state is in some doubt; see the notes after the results.", "values": {"sites": {"Sn": {"isomer_shift_mm_per_s": 3.65, "quadrupole_splitting_mm_per_s": 0.06, "Vzz_1e21_V_per_m2": -0.72, "asymmetry": 0, "Vzz_axis": "along c"}}}, "structure": {"cell": {"a": 4.224, "c": 10.494}, "sites": [["Sn", "3a", 0, 0, 0], ["Se", "3a", 0, 0, 0.4836]], "relaxed_in": "r²SCAN+rVV10", "starting_structure": "a calculated one from the Alexandria database"}, "ground_state": {"method": "r²SCAN+rVV10", "program": "dft", "energy_above_hull_meV_per_atom": 40, "magnetic_order": "none"}, "notes_on_the_results": {"notes": ["By Löwdin's projections, Sn's valence shell holds 1.88 s and 1.77 p electrons, of which the p orbital along the axis of Vzz holds 0.60 electrons, and the two across it 0.58 each on average. These counts move charge from anions to cations, so they compare only between sites with like neighbours, and to about 0.03 electron. In our tests an imbalance of under 0.2 electron followed the gradient poorly. In a few test crystals an s electron was worth about +3.6 mm/s of shift, and a p electron −0.4.", "The remaining notes are on the crystal's structure and ground state.", "The crystal lies 40 meV per atom above another structure of this formula, one from the Materials Project in space group Pnma.", "In r²SCAN+rVV10, a gap as narrow as this crystal's is often half the real one, or less."]}, "run_times": {"this_property": ["r²SCAN+rVV10 single point with electric field gradients (2 atoms, 9×9×9 k-mesh): 5 s on 4 vCPUs (AMD EPYC).", "r²SCAN+rVV10 single point (2 atoms, 9×9×9 k-mesh): 7 s on 4 vCPUs (AMD EPYC).", "Together these used 48 vCPU-seconds."]}}